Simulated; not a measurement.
{"subject": "A step of wet etching: the Ge–Si bond of Ge(SiH₃)(OH)F–SiH₃, attacked in water by peracetic acid, as an oxidant, with 3 further water molecules", "context": "The cluster is a free molecule that stands for one site of SiGe, with no lattice to hold it. The etchant is met in mixtures of HF, H₂O₂ and acetic acid. Clusters and etchants are crossed systematically, so this needn't be a workable etch, and one step's rate isn't a film's etch rate.", "cluster_smiles": "[OH][Ge:1]([F])([SiH3])[SiH3:2]", "etchant_smiles": "[OH:3][O:4]C(C)=O", "numbered_atoms": "1 is the centre, 2 leaves it, and 3 or an atom like it attacks, and parts from 4. Protons on N, O, S and halogens are free to move, so the names are of the starting forms.", "total_charge": 0, "method": {"search": "A learned potential (OrbMol-v2), with a correction for the solvent that we fitted to DFT, searched at random for the complexes, intermediates and saddles, with protons passing directly or by way of the other molecules. It kept only paths on which the named etchant breaks the named bond, though a water may bind the centre too, and which leave the cluster's other bonds whole. So an attack by another of the molecules, on another bond or on a capping group may be faster. Most of that search ran on a quicker network that we taught to copy the potential, which then refined the lowest. All structures are closed shells, so no path by way of radicals, or of the solid's own electrons and holes, was searched.", "structures_and_vibrations": "B3LYP-D4 in PySCF, in a C-PCM continuum of water with SMD's radii (but at least 2 Å for metals), then converged the lowest candidates, followed each saddle downhill to both its ends by relaxations in short steps, and gave the vibrations, by differences of its forces. Its basis is def2-SVP on H to F, and def2-TZVP on heavier atoms without the main groups' f functions, with diffuse functions on N, chalcogens and halogens. Every structure, vibration and energy here is from DFT or beyond. ", "energies": "Final energies are single points by PySCF, in the def2-TZVPD basis with density fitting, in SMD's continuum of water at 25 °C, with SMD18's radii for Br and I and at least 2 Å for each metal. Elements past Kr have def2's scalar-relativistic core potentials, and there is no other relativity, no spin–orbit coupling and no counterpoise correction. The second continuum is C-PCM, with 1.2 times the van der Waals radii (1.32 Å for H, and at least 2.4 Å for metals) and no surface tensions. The values in a vacuum are on the same structures. There most ions with two or more negative charges don't bind their last electrons, which only the basis holds in. CCSD(T) is a composite estimate of its basis limit in a vacuum, with ωB97M-V's solvation energy added: Hartree–Fock in quadruple zeta, MP2's correlation extrapolated from triple and quadruple zeta (both by PySCF), and Psi4's DLPNO-CCSD(T) less its local MP2 in triple zeta, with its normal cut-offs, but for a tight one on pairs and looser ones on triples. The bases are jun-cc-pV(n+d)Z for H, B to F and Al to Cl, cc-pwCVnZ for the d block, and aug-cc-pwCVnZ less its highest diffuse shell for the heavier p block, with core potentials from Cu on. The d block's outer cores and the heavier p block's d shells are correlated, and other cores are frozen. On 14 small reactions of ours, the local approximation was 0.014 eV (0.6% of their mean size) from canonical CCSD(T) on average, and at most 0.04 eV (3%), and bound every complex a little too weakly.", "charges_and_bond_orders": "Charges, Wiberg's bond orders (both in intrinsic atomic orbitals) and frontier levels are ωB97M-V's in SMD. Atoms are numbered by their lines in that point's own structure, and angles are in degrees.", "free_energies": "A free energy adds to each method's energy the zero-point and thermal terms of a rigid rotor and harmonic oscillator, with Grimme's free-rotor entropy for soft modes, at 1 mol/L. Each state is the lowest arrangement that was found for it, with no symmetry number or entropy of conformers, so values are for one bond. Changes of conformer and of hydrogen bonds, the moves of protons away from an intermediate's centre or within the reactants' and products' complexes, and a metal's uptake of water are all taken to be fast.", "barriers_and_rates": "The barrier is the largest rise in free energy along the path, from the separate reactants, their complex, or any intermediate that is reached before that rise's top. B3LYP-D4, with estimated thermal terms, judges which minima off the path are so reached. But where such a minimum seemed deep enough to raise the barrier, and its way in lay within about 30 kJ/mol of that top, ωB97M-V at 25 °C settles it for all methods. Every method's barrier is along the path that is lowest by ωB97M-V, which needn't be its own lowest. Rates are Eyring's, with no tunnelling or recrossing. The continuum is that of pure water at 25 °C at every temperature, which is a rough stand-in for a hot or concentrated bath, and its own entropy is counted in the energy. Bringing molecules together costs a gas's entropy here, so a barrier from the separate reactants probably grows too fast with temperature, by roughly 15 kJ/mol in 100 K, and these rates give no reliable activation energy."}, "known_errors": "These calculations missed their check against measurements, in every method. On 31 measured rates of molecules in water, ωB97M-V's barriers are 13 kJ/mol (17%) off on average, which is over a hundredfold in rate. It orders 49 of 53 clearly different pairs of molecules' rates rightly, but its differences are about as far off as the measured ones are large. Against 19 etch rates of Si, Ge and their compounds, each taken as one site's barrier, it's 27 kJ/mol (30%) off, and orders only 16 of 21 clear pairs rightly, so it doesn't predict selectivities. Its 22 activation energies are 30 kJ/mol (51%) too low on average. No molecule tested an oxidation, fluoride's attack on Si, or any bond of Si or Ge but Si–O, and nothing tested HfO₂, ZrO₂, a low-k film or any III–V compound but AlN. For bonds of Ge, ωB97M-V rightly makes SiGe slower than Si in TMAH, but with a barrier 40 kJ/mol (46%) too high. That of Ge in H₂O₂ is 57 (83%) too high, which wrongly makes it slower than Si there, though it really etches far faster. In our oxidations by peroxides, ωB97M-V is on average 14 kJ/mol (about 12% of the barrier) above CCSD(T) at 100 highest saddles whose O–O is over 1.7 Å, by up to 49, but on average level with it at 292 shorter ones. So a barrier with a long O–O is probably too high, and its choice between two mechanisms with unlike O–O lengths is unreliable. The products' complex is the lowest oxidised form that was found, which may lie further steps beyond the last saddle. In our own tests, three new searches in place of the one, with an earlier and less thorough way of following them up, moved 102 barriers by 4 kJ/mol (6%) on average, 13 of them by over 10, and by at most 26. Converging and vibrating the structures again in a triple-zeta basis on every atom moved 21 smaller cases' barriers by 1.2 kJ/mol (1.4%) on average, and by at most 4. The forces leave out the grid's response. Adding it, on a finer grid, moved 34 structures' free energies by 0.3 kJ/mol on average (0.4% of a typical barrier), and by at most 3.", "separate_reactants": {"about": "The zero of every level is the cluster alone at 1 mol/L, and the etchant together with its waters at 1 mol/L, each in the continuum.", "cluster": {"centre": "Ge2", "centre's_charge": 0.91, "centre's_neighbours": [{"atoms": "Ge2–Si5", "group": "SiH₃, which leaves", "length_ang": 2.404, "bond_order": 0.94, "charge": 0.44}, {"atoms": "Ge2–O1", "group": "OH", "length_ang": 1.812, "bond_order": 0.79, "charge": -0.87, "hydrogen_bonds_accepted": 0, "angle_from_the_leaving_atom": 105}, {"atoms": "Ge2–F3", "group": "F", "length_ang": 1.821, "bond_order": 0.57, "charge": -0.61, "hydrogen_bonds_accepted": 0, "angle_from_the_leaving_atom": 104}, {"atoms": "Ge2–Si4", "group": "SiH₃", "length_ang": 2.411, "bond_order": 0.93, "charge": 0.43, "angle_from_the_leaving_atom": 127}], "highest_filled_eV": -9.652, "lowest_empty_eV": 0.8}, "etchant_with_its_waters": {"molecules": "C₂H₄O₃ + 3 H₂O", "highest_filled_eV": -11.032}}, "mechanism": "oxidation in several steps", "lowest_path_found": [{"point": "the reactants' complex", "molecules": "GeSi₂H₇OF + C₂H₄O₃ + 3 H₂O", "free_energy_at_25_C_kJ_per_mol": {"ωB97M-V": 15.6, "PBE0-D3(BJ)": 13.9, "r²SCAN-D4": 13.9, "LC-ωPBE-D3(BJ)": 15.6, "ωB97M-V in C-PCM": 26.6}, "energy_without_thermal_terms_by_ωB97M-V_kJ_per_mol": -42.4, "centre": "Ge2", "centre's_charge": 0.88, "centre's_neighbours": [{"atoms": "Ge2–Si5", "group": "SiH₃, which leaves", "length_ang": 2.419, "bond_order": 0.93, "charge": 0.42}, {"atoms": "Ge2–O1", "group": "OH", "length_ang": 1.81, "bond_order": 0.78, "charge": -0.83, "hydrogen_bonds_accepted": 1, "angle_from_the_leaving_atom": 114}, {"atoms": "Ge2–F3", "group": "F", "length_ang": 1.835, "bond_order": 0.56, "charge": -0.58, "hydrogen_bonds_accepted": 1, "angle_from_the_leaving_atom": 102}, {"atoms": "Ge2–Si4", "group": "SiH₃", "length_ang": 2.407, "bond_order": 0.95, "charge": 0.45, "angle_from_the_leaving_atom": 125}]}, {"point": "saddle 1", "what": "Between the two ends of its descents, Si5–O6 forms, H14 moves from O11 to O1, H25 moves from O13 to O11 and H29 moves from O6 to O13.", "unstable_mode_per_cm": "542i", "that_mode_mostly_changes": ["O13–H25", "O11–H25"], "free_energy_at_25_C_kJ_per_mol": {"ωB97M-V": 68.3, "PBE0-D3(BJ)": 60.6, "r²SCAN-D4": 50.6, "LC-ωPBE-D3(BJ)": 70.0, "ωB97M-V in C-PCM": 78.7}, "energy_without_thermal_terms_by_ωB97M-V_kJ_per_mol": 14.2, "centre": "Ge2", "centre's_charge": 0.84, "centre's_neighbours": [{"atoms": "Ge2–Si5", "group": "SiH₃(O), which leaves", "length_ang": 2.445, "bond_order": 0.85, "charge": 0.56}, {"atoms": "Ge2–O1", "group": "OH", "length_ang": 1.833, "bond_order": 0.74, "charge": -0.83, "hydrogen_bonds_accepted": 1, "angle_from_the_leaving_atom": 117}, {"atoms": "Ge2–F3", "group": "F", "length_ang": 1.829, "bond_order": 0.57, "charge": -0.61, "hydrogen_bonds_accepted": 0, "angle_from_the_leaving_atom": 105}, {"atoms": "Ge2–Si4", "group": "SiH₃", "length_ang": 2.417, "bond_order": 0.95, "charge": 0.42, "angle_from_the_leaving_atom": 125}], "other_changing_bonds": [{"atoms": "O1–H14", "length_ang": 1.553, "bond_order": 0.18}, {"atoms": "Si5–O6", "length_ang": 2.028, "bond_order": 0.28}, {"atoms": "O6–H29", "length_ang": 1.562, "bond_order": 0.17}, {"atoms": "O11–H14", "length_ang": 1.024, "bond_order": 0.66}, {"atoms": "O11–H25", "length_ang": 1.196, "bond_order": 0.43}, {"atoms": "O13–H25", "length_ang": 1.22, "bond_order": 0.41}, {"atoms": "O13–H29", "length_ang": 1.022, "bond_order": 0.67}]}, {"point": "intermediate 1", "what": "an intermediate with the bond whole", "molecules": "GeSi₂C₂H₁₁O₄F + 3 H₂O", "free_energy_at_25_C_kJ_per_mol": {"ωB97M-V": 42.1, "PBE0-D3(BJ)": 47.6, "r²SCAN-D4": 44.5, "LC-ωPBE-D3(BJ)": 59.9, "ωB97M-V in C-PCM": 43.2}, "energy_without_thermal_terms_by_ωB97M-V_kJ_per_mol": -8.9, "centre": "Ge2", "centre's_charge": 0.64, "centre's_neighbours": [{"atoms": "Ge2–Si5", "group": "SiH₃(O), which leaves", "length_ang": 2.791, "bond_order": 0.45, "charge": 0.8}, {"atoms": "Ge2–O1", "group": "OH₂", "length_ang": 2.0, "bond_order": 0.53, "charge": -0.69, "hydrogen_bonds_accepted": 0, "angle_from_the_leaving_atom": 97}, {"atoms": "Ge2–F3", "group": "F", "length_ang": 1.858, "bond_order": 0.57, "charge": -0.63, "hydrogen_bonds_accepted": 0, "angle_from_the_leaving_atom": 115}, {"atoms": "Ge2–Si4", "group": "SiH₃", "length_ang": 2.465, "bond_order": 0.95, "charge": 0.37, "angle_from_the_leaving_atom": 145}]}, {"point": "saddle 2", "what": "Between the two ends of its descents, Ge2–O6 forms, Ge2–Si5 breaks, O6–O7 breaks, H21 moves from O1 to O12 and H27 moves from O12 to O10.", "unstable_mode_per_cm": "161i", "that_mode_mostly_changes": ["Si5–O6", "Ge2–Si5", "O6–O7", "Ge2–O6"], "free_energy_at_25_C_kJ_per_mol": {"ωB97M-V": 68.6, "PBE0-D3(BJ)": 64.9, "r²SCAN-D4": 51.8, "LC-ωPBE-D3(BJ)": 82.9, "ωB97M-V in C-PCM": 75.0}, "energy_without_thermal_terms_by_ωB97M-V_kJ_per_mol": 7.2, "centre": "Ge2", "centre's_charge": 0.76, "centre's_neighbours": [{"atoms": "Ge2–Si5", "group": "SiH₃(O), which leaves", "length_ang": 2.548, "bond_order": 0.68, "charge": 0.69}, {"atoms": "Ge2–O1", "group": "OH₂", "length_ang": 1.94, "bond_order": 0.57, "charge": -0.69, "hydrogen_bonds_accepted": 0, "angle_from_the_leaving_atom": 115}, {"atoms": "Ge2–F3", "group": "F", "length_ang": 1.826, "bond_order": 0.59, "charge": -0.61, "hydrogen_bonds_accepted": 0, "angle_from_the_leaving_atom": 104}, {"atoms": "Ge2–Si4", "group": "SiH₃", "length_ang": 2.434, "bond_order": 0.95, "charge": 0.42, "angle_from_the_leaving_atom": 134}, {"atoms": "Ge2–O6", "group": "O(O)(Si)", "length_ang": 2.715, "bond_order": 0.1, "charge": -0.54, "hydrogen_bonds_accepted": 1, "angle_from_the_leaving_atom": 41}], "other_changing_bonds": [{"atoms": "O1–H21", "length_ang": 1.029, "bond_order": 0.65}, {"atoms": "Si5–O6", "length_ang": 1.843, "bond_order": 0.43}, {"atoms": "O6–O7", "length_ang": 1.478, "bond_order": 0.9}, {"atoms": "O12–H21", "length_ang": 1.53, "bond_order": 0.19}]}, {"point": "the products' complex", "molecules": "GeSi₂H₇O₂F + C₂H₄O₂ + 3 H₂O", "free_energy_at_25_C_kJ_per_mol": {"ωB97M-V": -448.9, "PBE0-D3(BJ)": -426.1, "r²SCAN-D4": -436.1, "LC-ωPBE-D3(BJ)": -444.1, "ωB97M-V in C-PCM": -446.4}, "energy_without_thermal_terms_by_ωB97M-V_kJ_per_mol": -513.6, "centre": "Ge2", "centre's_charge": 1.36, "centre's_neighbours": [{"atoms": "Ge2–Si5", "group": "SiH₃(O), which leaves", "length_ang": 3.23, "bond_order": 0, "charge": 1.02}, {"atoms": "Ge2–O1", "group": "OH", "length_ang": 1.786, "bond_order": 0.78, "charge": -0.85, "hydrogen_bonds_accepted": 1}, {"atoms": "Ge2–F3", "group": "F", "length_ang": 1.802, "bond_order": 0.58, "charge": -0.6, "hydrogen_bonds_accepted": 0}, {"atoms": "Ge2–Si4", "group": "SiH₃", "length_ang": 2.395, "bond_order": 0.91, "charge": 0.47}, {"atoms": "Ge2–O6", "group": "O(Si)", "length_ang": 1.776, "bond_order": 0.76, "charge": -0.97, "hydrogen_bonds_accepted": 0}]}], "barrier": {"at_25_C_kJ_per_mol": {"ωB97M-V": 68.6, "PBE0-D3(BJ)": 64.9, "r²SCAN-D4": 51.8, "LC-ωPBE-D3(BJ)": 82.9, "ωB97M-V in C-PCM": 78.7}, "range_over_the_methods_kJ_per_mol": 31.1, "that_range_as_percent_of_ωB97M-V's_barrier": 45, "by_ωB97M-V_it_runs": "from the separate reactants to saddle 2", "its_parts_by_ωB97M-V_kJ_per_mol": {"energy_in_a_vacuum": 1.2, "the_continuum": 6.0, "zero_point_energy": 5.3, "thermal_enthalpy": -1.4, "minus_T_times_entropy": 57.5}, "the_same_rise_by_the_structures'_B3LYP-D4_kJ_per_mol": 62.6}, "rates": [{"celsius": 25, "barrier_by_ωB97M-V_kJ_per_mol": 68.6, "log10_of_the_rate_per_second_with_1_mol_per_L_of_etchant": {"ωB97M-V": 0.8, "PBE0-D3(BJ)": 1.4, "r²SCAN-D4": 3.7, "LC-ωPBE-D3(BJ)": -1.7, "ωB97M-V in C-PCM": -1.0}, "log10_of_the_dilute_rate_constant_from_the_separate_reactants_by_ωB97M-V_L_per_mol_s": 0.8}, {"celsius": 80, "barrier_by_ωB97M-V_kJ_per_mol": 79.6, "log10_of_the_rate_per_second_with_1_mol_per_L_of_etchant": {"ωB97M-V": 1.1, "PBE0-D3(BJ)": 1.6, "r²SCAN-D4": 3.6, "LC-ωPBE-D3(BJ)": -1.0, "ωB97M-V in C-PCM": -0.4}}], "another_path": {"mechanism": "oxidation in several steps", "points": ["the reactants' complex", {"point": "saddle 3", "what": "Between the two ends of its descents, Ge2–O6 forms, H14 moves from O11 to O1, H25 moves from O13 to O11 and H29 moves from O6 to O13.", "unstable_mode_per_cm": "623i", "that_mode_mostly_changes": ["O13–H25", "O11–H25"], "free_energy_at_25_C_kJ_per_mol": {"ωB97M-V": 51.1, "PBE0-D3(BJ)": 46.9, "r²SCAN-D4": 35.1, "LC-ωPBE-D3(BJ)": 50.2, "ωB97M-V in C-PCM": 58.0}, "energy_without_thermal_terms_by_ωB97M-V_kJ_per_mol": -3.0, "centre": "Ge2", "centre's_charge": 0.88, "centre's_neighbours": [{"atoms": "Ge2–Si5", "group": "SiH₃, which leaves", "length_ang": 2.399, "bond_order": 0.94, "charge": 0.42}, {"atoms": "Ge2–O1", "group": "OH", "length_ang": 1.843, "bond_order": 0.71, "charge": -0.82, "hydrogen_bonds_accepted": 1, "angle_from_the_leaving_atom": 114}, {"atoms": "Ge2–F3", "group": "F", "length_ang": 1.902, "bond_order": 0.46, "charge": -0.67, "hydrogen_bonds_accepted": 0, "angle_from_the_leaving_atom": 92}, {"atoms": "Ge2–Si4", "group": "SiH₃", "length_ang": 2.392, "bond_order": 0.94, "charge": 0.43, "angle_from_the_leaving_atom": 130}, {"atoms": "Ge2–O6", "group": "O(O)", "length_ang": 2.223, "bond_order": 0.28, "charge": -0.51, "hydrogen_bonds_accepted": 1, "angle_from_the_leaving_atom": 94}], "other_changing_bonds": [{"atoms": "O1–H14", "length_ang": 1.533, "bond_order": 0.19}, {"atoms": "O6–H29", "length_ang": 1.514, "bond_order": 0.2}, {"atoms": "O11–H14", "length_ang": 1.031, "bond_order": 0.65}, {"atoms": "O11–H25", "length_ang": 1.192, "bond_order": 0.44}, {"atoms": "O13–H25", "length_ang": 1.228, "bond_order": 0.4}, {"atoms": "O13–H29", "length_ang": 1.033, "bond_order": 0.64}]}, {"point": "intermediate 2", "what": "an adduct", "molecules": "GeSi₂C₂H₁₁O₄F + 3 H₂O", "free_energy_at_25_C_kJ_per_mol": {"ωB97M-V": 28.4, "PBE0-D3(BJ)": 32.4, "r²SCAN-D4": 24.2, "LC-ωPBE-D3(BJ)": 34.4, "ωB97M-V in C-PCM": 28.8}, "energy_without_thermal_terms_by_ωB97M-V_kJ_per_mol": -32.7, "centre": "Ge2", "centre's_charge": 0.85, "centre's_neighbours": [{"atoms": "Ge2–Si5", "group": "SiH₃, which leaves", "length_ang": 2.398, "bond_order": 0.94, "charge": 0.44}, {"atoms": "Ge2–O1", "group": "OH₂", "length_ang": 2.216, "bond_order": 0.3, "charge": -0.74, "hydrogen_bonds_accepted": 0, "angle_from_the_leaving_atom": 91}, {"atoms": "Ge2–F3", "group": "F", "length_ang": 1.883, "bond_order": 0.48, "charge": -0.65, "hydrogen_bonds_accepted": 0, "angle_from_the_leaving_atom": 94}, {"atoms": "Ge2–Si4", "group": "SiH₃", "length_ang": 2.399, "bond_order": 0.94, "charge": 0.45, "angle_from_the_leaving_atom": 133}, {"atoms": "Ge2–O6", "group": "O(O)", "length_ang": 1.916, "bond_order": 0.59, "charge": -0.46, "hydrogen_bonds_accepted": 1, "angle_from_the_leaving_atom": 112}]}, {"point": "saddle 4", "what": "Between the two ends of its descents, Si5–O6 forms and Ge2–O6 breaks.", "unstable_mode_per_cm": "99i", "that_mode_mostly_changes": ["Si5–O6"], "free_energy_at_25_C_kJ_per_mol": {"ωB97M-V": 76.4, "PBE0-D3(BJ)": 74.7, "r²SCAN-D4": 67.3, "LC-ωPBE-D3(BJ)": 80.0, "ωB97M-V in C-PCM": 80.6}, "energy_without_thermal_terms_by_ωB97M-V_kJ_per_mol": 14.2, "centre": "Ge2", "centre's_charge": 0.86, "centre's_neighbours": [{"atoms": "Ge2–Si5", "group": "SiH₃(O), which leaves", "length_ang": 2.406, "bond_order": 0.9, "charge": 0.52}, {"atoms": "Ge2–O1", "group": "OH₂", "length_ang": 1.893, "bond_order": 0.62, "charge": -0.69, "hydrogen_bonds_accepted": 0, "angle_from_the_leaving_atom": 110}, {"atoms": "Ge2–F3", "group": "F", "length_ang": 1.812, "bond_order": 0.59, "charge": -0.6, "hydrogen_bonds_accepted": 0, "angle_from_the_leaving_atom": 109}, {"atoms": "Ge2–Si4", "group": "SiH₃", "length_ang": 2.415, "bond_order": 0.94, "charge": 0.45, "angle_from_the_leaving_atom": 129}, {"atoms": "Ge2–O6", "group": "O(O)(Si)", "length_ang": 2.818, "bond_order": 0.05, "charge": -0.58, "hydrogen_bonds_accepted": 1, "angle_from_the_leaving_atom": 54}], "other_changing_bonds": [{"atoms": "Si5–O6", "length_ang": 2.388, "bond_order": 0.14}]}, "intermediate 1", "saddle 2", "the products' complex"], "barrier_at_25_C_kJ_per_mol": {"ωB97M-V": 76.4, "PBE0-D3(BJ)": 74.7, "r²SCAN-D4": 67.3, "LC-ωPBE-D3(BJ)": 82.9, "ωB97M-V in C-PCM": 80.6}}, "net_reaction": {"about": "That bond's reaction with the neutral reagent, between separate molecules in the continuum with no explicit water, each at 1 mol/L but for water, which is pure. The path's own products may differ from these, as by taking up water. Against eight measured equilibria, ωB97M-V's net reactions are 28 kJ/mol (109%) too favourable for the four in which HF replaces a borate's OH, and 6 (47%) off on average for the rest.", "smiles": "CC(=O)OO + [OH][Ge]([F])([SiH3])[SiH3] >> CC(=O)O + [OH][Ge]([F])([SiH3])[O][SiH3]", "free_energy_at_25_C_kJ_per_mol": {"ωB97M-V": -458.6, "PBE0-D3(BJ)": -434.5, "r²SCAN-D4": -440.7, "LC-ωPBE-D3(BJ)": -453.3, "CCSD(T)": -465.1, "ωB97M-V in C-PCM": -457.5}, "energy_without_thermal_terms_by_ωB97M-V_kJ_per_mol": -462.8}, "other_saddles_or_held_points": {"about": "These are the structures' own B3LYP-D4 energies, with no thermal terms, above the reactants' complex. None is on the paths above.", "list": [{"between": ["the reactants' complex", "an adduct"], "is_a_saddle": true, "energy_kJ_per_mol": 24.7, "changing_bonds_ang": ["Ge–O 2.20", "O–H 1.55", "O–H 1.19", "O–H 1.23", "O–H 1.03"]}, {"between": ["an intermediate with the bond whole", "an adduct"], "is_a_saddle": true, "energy_kJ_per_mol": 47.8, "changing_bonds_ang": ["Ge–O 2.92", "Si–O 2.40"]}, {"between": ["the products' complex", "an intermediate with the bond whole"], "is_a_saddle": true, "energy_kJ_per_mol": 47.8, "changing_bonds_ang": ["Ge–Si 2.56", "Ge–O 2.70", "Si–O 1.83", "O–O 1.50"]}, {"between": ["intermediate 1", "an intermediate with the bond whole"], "is_a_saddle": true, "energy_kJ_per_mol": 52.1, "changing_bonds_ang": ["O–H 1.19", "O–H 1.23"]}]}, "starts_in_the_search": 7324, "series": ["Ge(SiH₃)–SiH₃, with OH or F on the centre, in which what changes is the number of F groups on the centre", "Ge(SiH₃)(OH)F–SiH₃ with each etchant"], "structures_ang": {"the separate cluster": ["O -0.848 0.313 -1.930", "Ge -0.339 -0.242 -0.282", "F -1.429 -1.676 -0.009", "Si -0.994 1.308 1.446", "Si 1.840 -1.202 -0.611", "H -1.659 0.847 -1.923", "H -0.718 0.681 2.760", "H -2.442 1.588 1.293", "H -0.202 2.551 1.288", "H 2.783 -0.117 -0.976", "H 2.266 -1.853 0.650", "H 1.742 -2.198 -1.706"], "the reactants' complex": ["O -0.913 -0.688 -1.322", "Ge -0.764 1.066 -0.897", "F -0.615 1.792 -2.576", "Si -2.931 1.732 -0.090", "Si 1.351 1.655 0.117", "O -1.207 -2.373 0.652", "O -1.566 -1.482 1.710", "C -0.503 -0.980 2.379", "C -0.955 -0.073 3.481", "O 0.651 -1.220 2.086", "O 2.326 -2.301 0.082", "O 1.328 -1.599 -2.399", "O 1.860 0.857 -3.604", "H -1.121 -1.736 -0.133", "H -3.071 3.194 -0.293", "H -3.016 1.400 1.350", "H -3.960 0.995 -0.862", "H 1.765 2.948 -0.482", "H 1.142 1.815 1.574", "H 2.355 0.607 -0.165", "H 2.323 -3.267 0.157", "H -0.377 -0.305 4.387", "H -0.722 0.960 3.178", "H -2.030 -0.163 3.674", "H 1.801 -1.800 -1.557", "H 1.661 -1.996 0.735", "H 1.696 -0.757 -2.751", "H -0.080 -1.047 -1.758", "H 1.020 1.303 -3.379", "H 2.553 1.460 -3.295"], "saddle 1": ["O 0.956 -1.752 -1.269", "Ge 1.103 -1.934 0.549", "F 2.720 -2.785 0.621", "Si -0.420 -3.726 1.107", "Si 1.413 0.119 1.839", "O -0.088 0.697 0.604", "O -0.507 2.038 0.926", "C -0.225 2.936 -0.027", "C -0.704 4.304 0.360", "O 0.337 2.667 -1.075", "O -1.492 -1.741 -2.042", "O 1.982 0.627 -1.978", "O -2.283 -0.396 -0.200", "H -0.490 -1.773 -1.834", "H -1.805 -3.195 1.155", "H -0.050 -4.262 2.441", "H -0.329 -4.804 0.090", "H 0.485 0.357 2.977", "H 2.554 -0.526 2.634", "H 2.163 1.293 1.318", "H 1.348 -0.887 -1.573", "H -1.150 4.319 1.361", "H 0.151 4.996 0.316", "H -1.445 4.632 -0.385", "H -1.933 -1.078 -1.150", "H -1.599 -1.267 -2.884", "H 2.012 0.792 -2.933", "H 1.366 1.306 -1.619", "H -1.429 0.019 0.179", "H -2.643 -0.976 0.491"], "intermediate 1": ["O 2.288 0.975 -0.346", "Ge 0.891 1.680 0.900", "F 0.656 3.261 -0.047", "Si 2.520 2.567 2.523", "Si -1.026 -0.290 0.412", "O -2.116 -1.547 -0.241", "O -2.254 -2.625 0.715", "C -3.537 -2.847 1.111", "C -4.615 -1.967 0.571", "O -3.683 -3.770 1.888", "O 1.467 -0.327 -2.456", "O -0.321 -2.423 -2.291", "O 4.220 2.593 -1.098", "H 1.947 0.467 -1.155", "H 3.126 1.464 3.320", "H 3.624 3.326 1.868", "H 1.830 3.484 3.472", "H 0.159 -1.127 0.688", "H -1.775 0.177 1.594", "H -1.138 0.468 -0.852", "H 3.017 1.601 -0.650", "H -5.576 -2.289 0.989", "H -4.634 -2.026 -0.527", "H -4.414 -0.919 0.838", "H 0.830 -1.079 -2.362", "H 1.042 0.286 -3.076", "H -1.030 -2.258 -1.634", "H 0.119 -3.230 -1.981", "H 4.447 3.183 -0.360", "H 3.937 3.189 -1.811"], "saddle 2": ["O 0.928 -1.780 -1.191", "Ge 0.611 -1.986 0.712", "F 2.049 -3.088 0.937", "Si -1.197 -3.616 0.728", "Si 1.188 0.046 2.137", "O 0.000 0.654 0.866", "O -0.343 2.081 1.041", "C 0.110 2.861 0.054", "C -0.337 4.282 0.245", "O 0.781 2.468 -0.884", "O -1.258 -1.507 -2.495", "O 2.311 0.325 -1.634", "O -2.345 0.041 -0.572", "H 0.070 -1.708 -1.755", "H -1.165 -4.295 2.048", "H -0.992 -4.610 -0.355", "H -2.499 -2.929 0.552", "H 0.563 0.922 3.176", "H 1.750 -0.996 3.096", "H 2.441 0.640 1.600", "H 1.500 -0.948 -1.391", "H -0.822 4.438 1.215", "H 0.539 4.939 0.144", "H -1.044 4.526 -0.564", "H -1.767 -2.327 -2.589", "H -1.759 -0.947 -1.842", "H 1.762 1.066 -1.283", "H 3.107 0.312 -1.079", "H -1.546 0.225 -0.030", "H -2.637 0.910 -0.886"], "the products' complex": ["O 1.959 0.612 0.392", "Ge 1.125 0.842 -1.171", "F 2.495 1.304 -2.247", "Si -0.634 2.445 -1.440", "Si 1.425 -2.305 -1.835", "O 0.765 -0.797 -1.752", "O -1.076 -2.060 0.630", "C -1.683 -1.040 0.063", "C -2.702 -1.422 -0.967", "O -1.411 0.130 0.340", "O 1.504 2.630 2.087", "O -0.836 1.387 2.725", "O 0.992 -1.343 2.023", "H 1.862 1.409 0.989", "H -1.747 1.779 -2.147", "H -0.061 3.529 -2.273", "H -1.008 2.954 -0.107", "H 0.338 -3.250 -2.182", "H 2.469 -2.348 -2.889", "H 2.036 -2.697 -0.542", "H -0.997 0.856 1.911", "H -3.348 -0.568 -1.204", "H -2.164 -1.732 -1.878", "H -3.298 -2.280 -0.625", "H 0.626 2.262 2.369", "H 1.298 3.464 1.638", "H 1.400 -0.655 1.436", "H -0.650 0.732 3.415", "H 1.621 -2.081 2.022", "H -0.301 -1.757 1.224"], "saddle 3": ["O 1.253 -1.040 -1.624", "Ge 1.275 -1.238 0.209", "F 2.739 -2.449 0.103", "Si -0.315 -2.806 1.067", "Si 2.604 0.397 1.355", "O -0.476 0.115 0.004", "O -0.875 0.777 1.205", "C -0.820 2.112 1.106", "C -1.231 2.771 2.388", "O -0.466 2.699 0.097", "O -0.823 -1.926 -2.829", "O 1.187 1.679 -1.981", "O -2.365 -0.608 -1.522", "H 0.058 -1.615 -2.393", "H -1.047 -2.170 2.191", "H 0.343 -4.045 1.555", "H -1.279 -3.156 -0.006", "H 3.066 -0.199 2.634", "H 3.785 0.680 0.500", "H 1.891 1.664 1.639", "H 1.227 -0.073 -1.843", "H -1.642 2.053 3.108", "H -0.342 3.257 2.821", "H -1.972 3.553 2.164", "H -1.648 -1.303 -2.237", "H -0.801 -1.640 -3.757", "H 0.810 2.027 -2.802", "H 0.548 1.932 -1.278", "H -1.687 -0.270 -0.819", "H -2.996 -1.179 -1.054"], "intermediate 2": ["O 1.273 -1.086 -1.177", "Ge 0.573 -0.884 0.916", "F -0.249 -0.562 2.579", "Si -0.101 -3.186 0.886", "Si 2.609 0.229 1.521", "O -0.638 0.272 -0.017", "O -1.296 1.217 0.831", "C -0.832 2.474 0.674", "C -1.558 3.419 1.582", "O 0.067 2.774 -0.087", "O -0.527 -2.285 -2.769", "O 1.554 1.432 -2.023", "O -2.588 -1.060 -1.465", "H 0.637 -1.549 -1.791", "H 0.252 -3.766 2.205", "H 0.575 -3.939 -0.196", "H -1.572 -3.228 0.699", "H 3.545 0.321 0.376", "H 2.252 1.584 2.006", "H 3.231 -0.546 2.623", "H 1.429 -0.181 -1.569", "H -2.444 2.958 2.034", "H -0.858 3.723 2.377", "H -1.838 4.314 1.009", "H -0.579 -3.246 -2.659", "H -1.358 -1.926 -2.367", "H 1.024 1.878 -1.324", "H 2.449 1.792 -1.931", "H -1.965 -0.520 -0.928", "H -3.067 -0.422 -2.015"], "saddle 4": ["O 1.111 -1.651 -1.159", "Ge 1.175 -1.915 0.714", "F 2.568 -3.074 0.698", "Si -0.704 -3.333 1.252", "Si 1.879 0.118 1.792", "O -0.162 0.564 0.635", "O -0.589 1.859 1.077", "C -0.352 2.841 0.211", "C -0.834 4.166 0.726", "O 0.184 2.682 -0.878", "O -1.139 -2.263 -2.127", "O 1.656 0.673 -1.976", "O -2.202 -0.168 -0.894", "H 0.220 -1.938 -1.617", "H -1.958 -2.560 1.107", "H -0.512 -3.755 2.660", "H -0.688 -4.509 0.350", "H 1.019 0.478 2.939", "H 3.151 -0.365 2.437", "H 2.325 1.223 0.921", "H 1.339 -0.692 -1.501", "H -1.250 4.089 1.738", "H 0.009 4.873 0.718", "H -1.603 4.548 0.036", "H -1.645 -1.490 -1.739", "H -1.192 -2.167 -3.090", "H 1.472 0.770 -2.923", "H 1.071 1.331 -1.520", "H -1.433 0.089 -0.300", "H -2.916 -0.422 -0.289"]}, "run_times": ["search by a learned potential (OrbMol-v2) plus a model of solvation (30 atoms): 895 s on 32 vCPUs (AMD EPYC).", "convergence of saddles, with the descents to their ends, by B3LYP-D4 in C-PCM water, in PySCF, 9 runs (30 atoms): 569 to 1,167 s each on 16 vCPUs (AMD EPYC, Intel Xeon).", "relaxation of the lowest candidates by B3LYP-D4 in C-PCM water, in PySCF, 4 runs (30 atoms): 421 to 1,049 s each on 16 vCPUs (AMD EPYC, Intel Xeon).", "vibrations by B3LYP-D4 in C-PCM water, in PySCF, 8 runs (30 atoms): 610 to 1,342 s each on 32 vCPUs (AMD EPYC, Intel Xeon).", "def2-TZVPD single points in PySCF, in four functionals in SMD water, and in ωB97M-V also in C-PCM and a vacuum, 11 runs (30 atoms): 742 to 1,254 s each on 8 vCPUs (AMD EPYC, Intel Xeon).", "search by a learned potential (OrbMol-v2) plus a model of solvation, 3 runs (12 to 18 atoms): 20 to 634 s each on 16 vCPUs (AMD EPYC).", "relaxation of the lowest candidates by B3LYP-D4 in C-PCM water, in PySCF, 5 runs (8 to 18 atoms): 30 to 246 s each on 4 vCPUs (AMD EPYC).", "vibrations by B3LYP-D4 in C-PCM water, in PySCF, 3 runs (8 to 12 atoms): 50 to 341 s each on 4 vCPUs (AMD EPYC).", "vibrations by B3LYP-D4 in C-PCM water, in PySCF, 2 runs (13 to 18 atoms): 146 to 214 s each on 16 vCPUs (AMD EPYC).", "search by a learned potential (OrbMol-v2) plus a model of solvation, 2 runs (8 to 9 atoms): 22 to 279 s each on 4 vCPUs (AMD EPYC).", "def2-TZVPD single points in PySCF, in four functionals in SMD water, and in ωB97M-V also in C-PCM and a vacuum, 5 runs (8 to 18 atoms): 44 to 325 s each on 4 vCPUs (AMD EPYC)."]}